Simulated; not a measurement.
{"formula": "Ca12Al14O33", "space_group": "I-4", "property": "the electronic and static permittivities, Born charges and optical vibrations at Γ", "method": {"name": "the dielectric response, starting from the crystal as relaxed in LDA", "program": "our DFT code", "run_in": "LDA", "as_run": ["Our DFT code calculated the response to a field and the vibrations at Γ by perturbation theory in LDA, for the relaxed crystal."], "by_quantity": ["birefringence: LDA, of the electrons alone, at long wavelengths; in size", "refractive index: LDA, of the electrons alone, at long wavelengths"], "in_general": "Perturbation theory gives the electronic permittivity and, except in most magnets, the Born charges. Where it can't take the ground state's functional, another stands in. Harmonic vibrations give the ions' part. Against measurements, r²SCAN's electronic permittivity was typically 5% off (HSE06's 2%), at worst 31% high or 66% low, and the top frequency 3%. Across 120 crystals, r²SCAN's static permittivity was typically 4% off below 20, and 21% above. Our DFT code gives the electrons' response and force constants. A repeat uses VASP. Our own scripts take slopes where runs give only forces or Berry phases, impose symmetry and sum rules, find the modes, and apply Gonze and Lee's formulas.", "caveats": ["The real crystal has an extra oxide ion in a sixth of its cages, at random. This is an ordered model of it."]}, "notes": ["Our DFT code calculated the response to a field and the vibrations at Γ by perturbation theory in LDA, for the relaxed crystal."], "caution": "Some of these results are doubtful; see the notes after them.", "structure": {"cell": {"a": 11.86, "c": 11.759}, "sites": [["Ca", "4e", 0, 0, 0.3209], ["Ca", "4f", 0, 0.5, 0.513], ["Ca", "8g", 0.1129, 0.2474, 0.1231], ["Ca", "8g", 0.1341, 0.7536, 0.6234], ["Al", "2a", 0, 0, 0], ["Al", "2c", 0, 0.5, 0.25], ["Al", "8g", 0.0166, 0.7692, 0.8573], ["Al", "8g", 0.0177, 0.7311, 0.3928], ["Al", "8g", 0.1258, 0.2501, 0.6259], ["O", "2b", 0, 0, 0.5], ["O", "8g", 0.0347, 0.19, 0.7231], ["O", "8g", 0.0362, 0.3096, 0.5262], ["O", "8g", 0.059, 0.5971, 0.3418], ["O", "8g", 0.062, 0.8934, 0.9211], ["O", "8g", 0.0679, 0.319, 0.9374], ["O", "8g", 0.0705, 0.1926, 0.3067], ["O", "8g", 0.1482, 0.7122, 0.8143], ["O", "8g", 0.1539, 0.7792, 0.4291]], "relaxed_in": "LDA", "starting_structure": "a calculated one from the Alexandria database"}, "values": {"electronic_permittivity": 2.88, "static_permittivity": null, "refractive_index": 1.696, "birefringence": 0.006, "lowest_optical_vibration_at_Γ_in_cm⁻¹": -16, "highest_vibration_at_Γ_without_the_longitudinal_shift_in_cm⁻¹": 937, "highest_vibration_at_Γ_with_the_longitudinal_shift_in_cm⁻¹": 938}, "notes_on_the_results": {"notes": ["Electronic permittivity ε∞, with the ions held: 2.87 in the plane of a and b and 2.89 along c, with a mean of 2.88. Well below the gap and above the vibrations, the mean gives a refractive index of 1.696, and the birefringence is 0.006, with the higher index for a field along c.", "Born charges in e, as means over directions, with their range over an element's sites: Ca +2.17 to +2.28, Al +2.41 to +2.55, O −2.15 to −1.82.", "The static permittivity is too unsure to count as a result. A polar vibration, at 16i cm⁻¹, is too near zero to tell whether the crystal would distort, since for such a vibration a real frequency under 31 cm⁻¹ can't be told from an imaginary one. From the electrons and the real vibrations alone, the static permittivity would be 7.32 in the plane of a and b and 7.09 along c, with a mean of 7.24.", "Optical vibrations at Γ, without the longitudinal shift, run from 16i to 937 cm⁻¹, and number 174. The lowest one's kinetic energy is 81% O and 15% Ca, and the highest one's 73% O and 27% Al. With the field that a long polar wave brings, the highest frequency in any direction is 938 cm⁻¹.", "By site, the lowest vibration's kinetic energy is 66% O1 and 11% Ca4."], "on_the_method": {"caveats": ["The static permittivity is too unsure to count as a result. A polar vibration, at 16i cm⁻¹, is too near zero to tell whether the crystal would distort, since for such a vibration a real frequency under 31 cm⁻¹ can't be told from an imaginary one."]}}, "run_times": {"this_calculation": ["Our DFT code, LDA DFPT Γ-point phonons, permittivity and Born charges with their ground state (59 atoms, 3×3×3 k-mesh, further k-points of its own for the field's response): 4.5 min on 16 vCPUs (AMD EPYC)."]}}